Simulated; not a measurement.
{"formula": "Ni2Au3Zn4", "space_group": "C2/m", "property": "plasma frequency and Fermi velocity", "method": {"name": "r²SCAN", "program": "The DFT code and BoltzTraP2 26.3.1", "known_error": "In our tests on 28 metals, its plasma frequencies missed the measured ones by 13% in the median and were mostly too high, most of all in the magnets Fe and FeSn, at 1.7 and 2.6 times the measured."}, "notes": ["BoltzTraP2 interpolated the bands from 1214 irreducible k-points. The sums over the Fermi surface are at 300 K, without spin–orbit coupling. The plasma frequency is Drude's, unscreened. All electrons are taken to have one mean free path λ, which isn't calculated. Correlations that make electrons heavier are left out."], "values": {"plasma_frequency_eV": 6.45, "rms_fermi_velocity_1e5_m_per_s": 8.48, "resistivity_times_mean_free_path_1e-16_ohm_m2": 10.4, "lowest_plasma_frequency_eV": 5.71, "highest_plasma_frequency_eV": 7.25, "resistivity_times_mean_free_path_along_best_axis_1e-16_ohm_m2": 8.54, "resistivity_times_mean_free_path_along_worst_axis_1e-16_ohm_m2": 12.7}, "structure": {"cell": {"a": 8.315, "b": 3.845, "c": 8.22, "beta": 104.39}, "sites": [["Ni", "4i", 0.336, 0, 0.7913], ["Au", "2a", 0, 0, 0], ["Au", "4i", 0.329, 0, 0.4211], ["Zn", "4i", 0.0055, 0, 0.3273], ["Zn", "4i", 0.3329, 0, 0.1066]], "relaxed_in": "r²SCAN", "starting_structure": "a calculated one from the Alexandria database"}, "ground_state": {"method": "r²SCAN", "program": "dft", "energy_above_hull_meV_per_atom": 43, "magnetic_order": "none"}, "notes_on_the_results": {"notes": ["The plasma frequency is 7.25 eV at 12° from a, 6.30 along b and 5.71 at 12° from the normal to the ab plane, with a root mean square of 6.45. On their own k-mesh, these sums have 0.31 states per eV and atom at the Fermi level.", "The resistivity times λ is 8.54 × 10⁻¹⁶ Ω m² at 15° from a, 10.8 along b and 12.7 at 15° from the normal to the ab plane, with a harmonic mean of 10.4."]}, "run_times": {"this_property": ["r²SCAN single point with band energies, 5 runs (9 atoms, 320 k-points): from 14 s (bands at 320 k-points) to 34 s (bands at 1,214 k-points) on 16 vCPUs (AMD EPYC), summing to 97 s.", "BoltzTraP2, band interpolation and Boltzmann transport, 3 runs (9 atoms, 5 bands): from 14 s (164 irreducible k-points) to 19 s (1,214 irreducible k-points) on 4 vCPUs (AMD EPYC), summing to 48 s.", "Together these used 29 vCPU-minutes."]}}